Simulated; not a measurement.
{"material": "amorphous Zr₃₉Al₂₅Hf₂₅Y₁₁ oxide", "family": "amorphous high-κ oxides", "design": {"base": "Zr", "second": "Al", "second_percent": 25, "third": "Hf", "third_percent": 25, "fourth": "Y", "fourth_percent": 11, "nitrogen": 0}, "nominal_atomic_percent": {"Al": 8.87, "Hf": 8.87, "O": 64.54, "Y": 3.9, "Zr": 13.83}, "method": "One cell of this glass, which learned potentials quenched from the melt and DFT then relaxed. One cell's values scatter about the glass's. Springs kept the hot anions from pairing. So fast a quench leaves more disorder than a real glass has, and the composition may really crystallise or unmix. VASP then calculated the cells in r²SCAN+rVV10 at one k-point, without spin. A cell counts as relaxed if no force is over 0.15 eV/Å. A learned potential proposes how the ions follow a strain or a field, and directions in which it slides are pinned. That can leave one cell's modulus a fifth too high. The moduli are Voigt's averages, an upper bound. Neighbours are counted within 1.32 times the cation's usual distance to its three nearest anions, and their means are over the cations. The mean bond length averages each kind of bond's median. The formation energy is from the elements' crystals and molecules, whose runs had their own cutoff and k-meshes, with no correction. The electrons' responses are plain r²SCAN's. The spectrum is of independent electrons on a finer mesh, with the empty bands raised by HSE06's shift. Tauc's line is fitted where α is 30,000 to 200,000 per cm, and no gap is given where it ends well below the cells' lowest transitions. The index is at 633 nm, from ε∞ in a finite field, with that spectrum's dispersion.", "check_against_measurements": {"summary": "Against measurements on dense films and bulk glasses of oxides and oxynitrides, this method's mean error, and its root-mean-square error in a change, were: density 1% low and 5% (45 cases); Young's modulus 18% low and 21% (29 cases); index 1% high and 3% (34 cases); dielectric constant κ 3% low and 37% (76 cases); Tauc gap 13% low and 23% (31 cases, and 1 with no value). Over amorphous materials of all sorts, they were 1% high and 2% for 50 bond lengths, and 1% high and 13% for 53 coordination numbers. No formation energy or thermal conductivity was compared.", "properties": {"density": {"bar": "met", "least_change_taken_as_resolved": "12%"}, "Young's modulus": {"bar": "missed, with an error in a change of 21% (23% among films), against a bar of 11% and 64% for predicting no change", "least_change_taken_as_resolved": "26%"}, "refractive index": {"bar": "missed, with an error in a change of 4.1% among films, against a bar of 3.5% and 19% for predicting no change", "least_change_taken_as_resolved": "7%"}, "dielectric constant κ": {"bar": "missed, with an error in a change of 37% (45% among films), against a bar of 15% and 90% for predicting no change", "least_change_taken_as_resolved": "57%"}, "Tauc gap": {"bar": "missed, with an error in a change of 23%, against a bar of 9% and 39% for predicting no change", "least_change_taken_as_resolved": "26%"}, "mean bond length": {"bar": "missed, with an error in a change of 2.7% among films, against a bar of 2% and 22% for predicting no change", "least_change_taken_as_resolved": "4%"}, "mean coordination number": {"bar": "missed, with an error in a change of 13% (15% among films), against a bar of 10% and 69% for predicting no change", "least_change_taken_as_resolved": "17%"}}}, "known_limit": "In the comparison with measurements, five of nine films with much La or Zr had a calculated κ of 1.6 to 1.8 times the measured one, though two of LaLuO₃ had a third too little. So a rise in κ that comes from adding either may not be real.", "atoms_in_the_cell": {"Al": 10, "Hf": 9, "O": 67, "Y": 4, "Zr": 14}, "density_g_per_cm3": 6.157, "youngs_modulus_gpa": 141.806, "mean_coordination": 6.162, "mean_bond_length_angstrom": 2.094, "formation_energy_ev_per_atom": -3.579, "static_dielectric_constant": 21.204, "refractive_index": 2.053, "tauc_gap_ev": 5.203, "bulk_modulus_gpa": 115.007, "shear_modulus_gpa": 54.773, "electronic_dielectric_constant": 4.09, "hse06_gap_between_levels_at_gamma_ev": 4.814, "failures": [], "structure_from_the_learned_potential": {"cubic_cell_side_angstrom": 10.752, "positions_angstrom": {"Al": [[7.744, 4.178, 6.323], [10.218, 9.573, 0.322], [1.576, 0.044, 1.793], [3.75, 4.831, 2.898], [9.444, 8.553, 8.303], [9.942, 0.165, 3.634], [1.341, 9.808, 8.497], [3.896, 0.818, 9.239], [2.404, 7.458, 1.305], [5.242, 7.371, 1.311]], "Hf": [[6.068, 6.034, 8.334], [1.445, 2.395, 10.04], [4.888, 7.962, 6.011], [6.281, 9.999, 3.343], [7.915, 0.087, 6.011], [6.794, 6.358, 3.703], [1.83, 9.158, 5.437], [3.859, 4.277, 7.056], [9.278, 3.853, 9.449]], "O": [[10.65, 9.32, 9.365], [8.134, 10.167, 4.029], [5.16, 5.077, 3.887], [9.778, 7.854, 0.792], [4.466, 1.595, 7.709], [3.731, 2.767, 5.433], [8.043, 8.091, 9.254], [2.585, 3.66, 8.846], [4.04, 3.045, 2.807], [1.023, 6.579, 2.197], [3.164, 7.762, 4.948], [8.91, 5.052, 1.022], [4.896, 5.91, 6.477], [2.383, 0.531, 5.157], [10.715, 2.557, 8.563], [2.061, 0.68, 8.654], [3.857, 8.413, 0.78], [7.621, 5.774, 7.099], [0.57, 0.541, 0.343], [7.972, 2.63, 10.533], [7.552, 4.54, 4.463], [9.804, 10.062, 2.033], [10.409, 4.268, 3.115], [1.962, 5.043, 6.525], [3.553, 5.988, 8.491], [5.197, 4.169, 8.722], [6.682, 8.359, 0.687], [1.394, 9.022, 1.543], [10.447, 2.971, 0.342], [0.707, 9.982, 6.889], [9.793, 0.938, 5.361], [5.308, 1.029, 4.061], [5.607, 8.092, 3.047], [3.221, 1.584, 10.697], [5.18, 6.505, 10.299], [5.951, 9.966, 5.545], [0.332, 9.545, 4.123], [5.024, 3.761, 0.543], [8.712, 7.141, 3.461], [9.658, 4.603, 5.787], [2.247, 4.444, 3.669], [5.424, 7.953, 8.003], [3.128, 0.706, 2.34], [5.95, 3.504, 6.451], [2.186, 8.307, 8.387], [2.243, 6.63, 10.475], [3.748, 6.148, 1.767], [0.739, 1.128, 2.983], [5.61, 1.392, 10.027], [7.097, 0.564, 7.814], [6.75, 7.491, 5.308], [3.615, 9.627, 6.544], [7.526, 5.262, 9.738], [0.307, 7.11, 4.83], [6.599, 6.043, 1.66], [10.635, 5.261, 9.827], [8.161, 3.275, 7.848], [8.734, 10.604, 10.561], [9.003, 1.659, 2.868], [6.07, 0.12, 1.565], [4.433, 9.931, 9.413], [8.76, 9.23, 6.811], [6.611, 2.833, 2.384], [0.742, 2.868, 5.078], [10.257, 7.174, 7.619], [7.661, 2.21, 5.288], [2.003, 3.966, 0.652]], "Y": [[1.272, 6.208, 8.406], [0.716, 1.466, 6.76], [6.664, 10.046, 10.027], [8.961, 7.078, 5.873]], "Zr": [[3.619, 4.901, 10.301], [6.974, 4.113, 0.934], [9.339, 1.364, 0.941], [2.351, 2.21, 3.799], [0.222, 4.931, 1.237], [4.755, 1.696, 1.368], [0.809, 5.128, 4.892], [8.072, 6.976, 0.202], [6.379, 2.364, 8.393], [5.827, 3.105, 4.332], [4.341, 0.618, 5.922], [3.853, 7.999, 9.47], [9.426, 2.963, 4.377], [10.446, 8.023, 2.868]]}}, "structure_relaxed_by_dft": {"cubic_cell_side_angstrom": 10.73, "positions_angstrom": {"Al": [[7.729, 4.205, 6.327], [10.227, 9.544, 0.321], [1.572, 0.046, 1.787], [3.743, 4.815, 2.895], [9.435, 8.537, 8.296], [9.91, 0.175, 3.627], [1.355, 9.784, 8.462], [3.888, 0.83, 9.232], [2.392, 7.444, 1.306], [5.225, 7.354, 1.313]], "Hf": [[6.06, 6.038, 8.335], [1.436, 2.392, 10.019], [4.884, 7.947, 5.998], [6.27, 9.96, 3.345], [7.892, 0.09, 5.998], [6.785, 6.329, 3.696], [1.808, 9.107, 5.426], [3.866, 4.268, 7.046], [9.26, 3.855, 9.429]], "O": [[10.656, 9.29, 9.349], [8.129, 10.134, 4.017], [5.152, 5.059, 3.89], [9.761, 7.835, 0.798], [4.463, 1.608, 7.708], [3.722, 2.761, 5.431], [8.03, 8.059, 9.235], [2.584, 3.654, 8.818], [4.034, 3.036, 2.805], [1.029, 6.573, 2.203], [3.181, 7.753, 4.899], [8.881, 5.018, 1.028], [4.896, 5.913, 6.472], [2.375, 0.526, 5.142], [10.696, 2.572, 8.534], [2.064, 0.681, 8.635], [3.84, 8.402, 0.791], [7.607, 5.793, 7.093], [0.572, 0.547, 0.334], [7.931, 2.619, 10.474], [7.548, 4.509, 4.468], [9.773, 10.056, 2.018], [10.366, 4.276, 3.119], [1.983, 5.035, 6.498], [3.561, 5.976, 8.472], [5.199, 4.168, 8.718], [6.666, 8.337, 0.686], [1.365, 9.009, 1.512], [10.411, 2.966, 0.336], [0.698, 9.974, 6.867], [9.767, 0.947, 5.351], [5.268, 1.007, 4.039], [5.599, 8.054, 3.04], [3.204, 1.593, 10.684], [5.166, 6.496, 10.287], [5.947, 9.946, 5.538], [0.326, 9.548, 4.111], [5.002, 3.755, 0.554], [8.708, 7.102, 3.457], [9.643, 4.618, 5.787], [2.225, 4.43, 3.634], [5.416, 7.957, 7.996], [3.122, 0.693, 2.333], [5.949, 3.502, 6.448], [2.188, 8.275, 8.314], [2.241, 6.63, 10.445], [3.741, 6.127, 1.756], [0.728, 1.13, 2.968], [5.59, 1.378, 10.022], [7.088, 0.569, 7.804], [6.747, 7.484, 5.286], [3.599, 9.6, 6.529], [7.515, 5.254, 9.723], [0.348, 7.137, 4.845], [6.585, 6.025, 1.658], [10.601, 5.272, 9.822], [8.154, 3.282, 7.818], [8.726, 10.567, 10.506], [8.98, 1.666, 2.855], [6.074, 0.107, 1.575], [4.4, 9.915, 9.399], [8.745, 9.215, 6.809], [6.596, 2.81, 2.379], [0.735, 2.876, 5.061], [10.247, 7.16, 7.605], [7.605, 2.153, 5.252], [1.986, 3.956, 0.644]], "Y": [[1.272, 6.178, 8.38], [0.718, 1.473, 6.741], [6.654, 10.005, 9.984], [8.948, 7.089, 5.866]], "Zr": [[3.61, 4.887, 10.287], [6.956, 4.09, 0.931], [9.311, 1.341, 0.928], [2.342, 2.201, 3.79], [0.217, 4.911, 1.251], [4.749, 1.67, 1.377], [0.809, 5.121, 4.884], [8.058, 6.953, 0.212], [6.381, 2.367, 8.402], [5.809, 3.076, 4.329], [4.323, 0.617, 5.92], [3.834, 7.983, 9.451], [9.383, 2.962, 4.371], [10.422, 8.016, 2.866]]}}, "run_times": ["melt and quench on the learned potential PET-MAD-S 1.6 (with VASP's single points, to correct its pressure), 6 runs (99 to 104 atoms): 7,538 to 12,922 s each on 4 vCPUs (AMD EPYC, Intel Xeon).", "r²SCAN+rVV10 relaxation in VASP, 6 runs (99 to 104 atoms): 264 to 439 s each on 16 vCPUs (AMD EPYC, Intel Xeon).", "r²SCAN response to a field in VASP, 4 runs (99 to 104 atoms): 768 to 2,508 s each on 16 vCPUs (AMD EPYC, Intel Xeon).", "r²SCAN+rVV10 force constants in VASP, 4 runs (99 to 104 atoms): 525 to 1,075 s each on 16 vCPUs (AMD EPYC, Intel Xeon).", "r²SCAN+rVV10 elastic constants in VASP, 6 runs (99 to 104 atoms): 896 to 1,449 s each on 16 vCPUs (AMD EPYC, Intel Xeon).", "HSE06 levels in VASP, 4 runs (99 to 104 atoms): 158 to 380 s each on 16 vCPUs (AMD EPYC, Intel Xeon).", "r²SCAN optical spectrum in VASP, 4 runs (99 to 104 atoms): 450 to 997 s each on 16 vCPUs (AMD EPYC, Intel Xeon)."]}